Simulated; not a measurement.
{"formula": "Co2Al", "space_group": "Cmcm", "property": "orbital make-up of the electronic states", "method": {"name": "r²SCAN, with Löwdin's projections of the states", "program": "our DFT code", "known_error": "In our tests on 61 crystals, our DFT code and VASP agreed within 0.05 eV on a centre and 1 point on a share nine times in ten, but another choice of orbitals often changes a share by 10 to 60% of itself, and typically moves a centre by 0.1 eV, or by 0.3 for an early metal's d and 0.7 for a metal's p."}, "notes": ["Our DFT code projects the states on free atoms' orbitals, made orthogonal by Löwdin's method, and our own script averages over energy, so counts and shares are approximate.", "A shell's centre is the mean energy of the middle 80% of its filled states, over all its element's atoms, and its marks are the means around their 10% and 90% points. Its count includes its share of the bonds, so a formally empty shell has one too.", "Energies are from the Fermi level, and states are counted down to −12 eV, or −17 for Al 3p. A shell may have gaps between its marks, so its centre is a mean and needn't be a level. Weight in a distant band can pull a mark far out, and the centre too.", "Densities of states are of both spins, and are converged to about 5%, except beside narrow peaks and in dips. Those at the Fermi level are averaged over about 0.1 eV, so beside a steep edge they take in its tail.", "The rest of the states lies in shells that aren't named, such as most elements' outer s, or in no orbital, as between the atoms. Most metals' empty p shells aren't projected on, so their neighbours' counts and shares take in part of that weight.", "The remaining notes are on the crystal's structure and ground state.", "r²SCAN puts the magnetic metals Cr, Fe and Co too low in energy beside many of their compounds, so one that has been made can seem unstable, most of all where that element is among its competing phases.", "r²SCAN can give a metal moments that are too large, or that the real one lacks, and can choose the wrong order."], "structure": {"cell": {"a": 2.828, "b": 12.185, "c": 3.988}, "sites": [["Co", "4c", 0, 0.0869, 0.25], ["Co", "4c", 0, 0.7468, 0.25], ["Al", "4c", 0, 0.4186, 0.25]], "relaxed_in": "r²SCAN", "starting_structure": "a calculated one from the Alexandria database"}, "values": {"filled_shells": {"Co 3d": {"electrons_per_atom": 7.8, "centre_eV": -2.65, "lower_mark_eV": -4.7, "upper_mark_eV": -0.9}, "Al 3p": {"electrons_per_atom": 2.5, "centre_eV": -4.33, "lower_mark_eV": -8.0, "upper_mark_eV": -1.3}}, "states_at_the_fermi_level_per_eV_per_atom": 0.7, "mean_states_per_eV_per_atom_in_ranges_from_the_fermi_level": {"−1.5 to 0 eV": 0.84, "−0.3 to 0 eV": 0.55, "0 to 0.3 eV": 0.67, "0 to 1.5 eV": 0.73}, "shares_at_the_fermi_level_percent": {"Co 3d": 82, "Al 3p": 10, "the rest": 8}, "states_at_the_fermi_level_per_eV_per_atom_of_its_element": {"Co 3d": 0.86, "Al 3p": 0.2}}, "ground_state": {"method": "r²SCAN", "program": "our DFT code", "energy_above_hull_meV_per_atom": 60, "magnetic_order": "ferromagnetic"}, "notes_on_the_results": {"notes": ["Within 1.5 eV of the Fermi level the density of states, per eV and atom and averaged over about 0.1 eV, is highest (1.31) at −0.85 eV. Within 1.5 eV of the Fermi level it is lowest (0.43) at −0.35 eV."]}, "run_times": {"this_property": ["Our DFT code, r²SCAN single point with density of states (6 atoms, 1,521 k-points, 9,792-point k-mesh for the density of states, spin-polarised): 53 s on 16 vCPUs (AMD EPYC)."]}}